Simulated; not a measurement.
{"formula": "ZrOTe", "space_group": "P4/nmm", "property": "point defect", "of": {"defect": "interstitial H"}, "method": {"name": "HSE06 supercell at one k-point, with the atoms held where r²SCAN+rVV10 left them after a search in PBEsol, and corrected for its size", "program": "VASP 6.6.1, with our DFT code for the band gap and the permittivities, and pydefect 0.10.1 for the correction", "known_error": "Hydrogen's levels were 0.09 eV from measured ones on average in eight semiconductors."}, "notes": ["Charges from +1 to −1 were calculated, in a supercell of 48 atoms whose images lie 10.3 Å apart. There, at one mean-value k-point, away from Γ, VASP relaxed ten defect structures with PBEsol, and then, with r²SCAN+rVV10, the best at each charge that the defect held. A relaxation stops, often at its first step in the second functional, once it is predicted to gain under 4 meV more in the first or 8 meV in the second, and that gain is counted. One that runs out of steps may have up to 50 meV left. The size correction (after Kumagai and Oba) uses a static permittivity of 11 to 24 by axis.", "Only its likeliest places were calculated, so a lower one may have been missed. Only the nearest neighbours are listed, so longer bonds may be left out.", "The remaining notes are on the crystal's structure and ground state.", "With spin–orbit coupling a gap in r²SCAN+rVV10 is usually too narrow, so it needn't be nearer the real one than the gap without."], "caution": "The crystal's structure or ground state is in some doubt; see the notes after the results.", "values": {"host_band_gap_eV": 1.29, "stable_charges": [1, -1], "transition_levels": [{"charges": "+1/-1", "above_valence_band_eV": 0.41, "below_conduction_band_eV": 0.88}]}, "structure": {"origin_choice": 2, "cell": {"a": 3.646, "c": 8.987}, "sites": [["Zr", "2c", 0.25, 0.25, 0.1334], ["O", "2a", 0.75, 0.25, 0], ["Te", "2c", 0.25, 0.25, 0.6818]], "relaxed_in": "r²SCAN+rVV10", "starting_structure": "a calculated one from the Alexandria database"}, "ground_state": {"method": "r²SCAN+rVV10", "program": "our DFT code", "energy_above_hull_meV_per_atom": 21, "magnetic_order": "none"}, "notes_on_the_results": {"notes": ["VASP then ran HSE06 on two of the defect's structures and on the perfect cell, with the atoms held. Those are the states that were stable in r²SCAN or might become so, and the hybrid hasn't tested any other charge. The valence-band top is the perfect cell's highest level, moved by r²SCAN's step from its k-point to the true top, and the gap of 1.3 eV is HSE06's by our DFT code. These values leave out spin–orbit coupling, which narrows the ground state's gap by 0.23 eV.", "As the Fermi level rises through the gap, the defect's charge goes from +1 to −1. (+1/−1) lies 0.41 eV above the valence-band top and 0.88 eV below the conduction-band bottom. It takes more than one electron at once (negative U), and there the charge 0 lies 0.39 eV higher by a hydrogen-like estimate.", "Counting from the valence-band top, the study from r²SCAN+rVV10's energies, in the same gap, has (+1/−1) at 0.38 eV.", "At a charge of +1, it has 1 Te at 1.89 Å. At a charge of −1, it has 1 Zr at 1.84 Å.", "The remaining notes are on the crystal's structure and ground state.", "At its size, the gap in r²SCAN+rVV10 is typically 20 to 40% too narrow, by our tests, and can be under half the real one."]}, "run_times": {"this_property": ["Our DFT code, r²SCAN single point, 2 runs (6 atoms): 6 s (100 k-points) and 6 s (294 k-points) on 4 vCPUs (AMD EPYC).", "Our DFT code, r²SCAN single point with band energies, 2 runs (6 atoms, 196 k-points): 7 s (bands at 17 k-points) and 11 s (bands at 123 k-points) on 4 vCPUs (AMD EPYC).", "Our DFT code, HSE06 single point with band energies (6 atoms, 128 k-points, bands at 2 k-points): 37 s on 16 vCPUs (Intel Xeon).", "Our DFT code, r²SCAN single point with band energies (6 atoms, 144 k-points, bands at 4 k-points): 7 s on 4 vCPUs (Intel Xeon).", "Our DFT code, r²SCAN DFPT Γ-point phonons, permittivity and Born charges with their ground state (6 atoms, 196 k-points, 1,176-point k-mesh for the density and further k-points of its own for the field's response): 56 s on 16 vCPUs (Intel Xeon).", "pydefect, finite-size charge corrections, 12 runs: 2 to 3 s each on 4 vCPUs, summing to 25 s.", "Its runs, timed or not, include those on the perfect crystal, and the semilocal search for the defect's structures."]}}